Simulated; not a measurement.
{"formula": "MgPt2", "space_group": "C2/m", "property": "optical response and colour of a metal", "method": {"name": "r²SCAN", "program": "dft", "known_error": "In our tests on 21 metals, its reflectance near 633 nm missed the measured one by 4 percentage points in the median, but by 19 to 28 in copper, TiN and AuAl₂, and in an earlier test by 38 in VN."}, "notes": ["The spectrum is that of independent particles, without local fields or spin–orbit coupling. The free electrons' damping isn't calculated, but taken as 0.1 eV. The transitions between bands are smeared by 0.1 eV, and their lifetimes, which would smooth peaks and dips, are left out.", "A reflectance is a flat surface's at normal incidence, and the colour is that of its mirror reflection in daylight. They and ε are means over polarisations. The film is free-standing and has that mean ε, and the sunlight is AM1.5G. The sphere is far smaller than the wavelength, and a value for a range is a mean over photon energy.", "The lowest plasmon is taken as the first energy at which ε₁ rises through zero with an ε₂ under 2, or under 5 if that zero is sharp."], "values": {"unscreened_plasma_energy_of_free_electrons_eV": 4.79, "least_unscreened_plasma_energy_over_polarisations_eV": 3.93, "polarisation_of_plasmon_and_onset": "in the direction in which the crystal conducts best", "lowest_plasmon_eV": null, "interband_onset_eV": null, "reflectance_percent": {"450 nm": 56, "550 nm": 56, "633 nm": 58, "650 nm": 59}, "permittivity_at_633_nm": {"ε1": -5.1, "ε2": 18}, "interband_ε2": {"0.5 eV": 77, "0.75 eV": 68, "1 eV": 49, "1.25 eV": 33, "1.5 eV": 26, "2 eV": 18, "3 eV": 14, "5 eV": 5.6}, "plasmonic_quality_−ε1/ε2_at_633_nm": 0.28, "colour_CIELAB": {"L*": 80, "a*": 2, "b*": 0, "C*": 2}, "sunlight_absorbed_by_an_opaque_piece_percent": 35, "daylight_through_a_10_nm_film_percent": 24, "width_of_hyperbolic_range_eV": 0.0, "absorption_of_a_small_sphere_in_water_um2_per_um3": {"400 to 700 nm": 16, "700 to 1350 nm": 4.3}, "mean_interband_ε2_from_800_to_2500_nm": 49}, "structure": {"cell": {"a": 8.733, "b": 3.994, "c": 5.523, "beta": 106.72}, "sites": [["Mg", "4i", 0.3438, 0, 0.1824], ["Pt", "2a", 0, 0, 0], ["Pt", "2c", 0, 0, 0.5], ["Pt", "4i", 0.3283, 0, 0.6729]], "relaxed_in": "r²SCAN", "starting_structure": "a calculated one from the Alexandria database"}, "ground_state": {"method": "r²SCAN", "program": "dft", "energy_above_hull_meV_per_atom": 25, "magnetic_order": "none"}, "notes_on_the_results": {"notes": ["The free electrons' plasma energy is 4.79 eV (5.3 along b, 5.0 at 46° from c and 3.9 at 30° from a). The plasmon is given for light polarised in the direction in which the crystal conducts best. That polarisation's ε₁ first rises through zero at 7.52 eV, but with an ε₂ of 3.6 that is too damped to count as a plasmon. With such a loss a zero counts only if its width is under a fifth of its energy, and this one's width is more than that energy. That polarisation has no plasmon up to 24 eV.", "For light polarised in the direction in which the crystal conducts best, the ε₂ of the transitions between bands is already over 1 at 0.3 eV, the lowest energy that is looked at, so no onset is given.", "At 633 nm, depending on the polarisation, the reflectance runs from 56 to 60%, a contrast of 5 points by the unrounded values.", "The absorption of a small sphere of it in water has no strong, clear peak between 0.5 and 5 eV, but rises to 81 μm² per μm³ by 5 eV. The sphere's plasmon needs ε₁ near −3.5 and a small ε₂.", "From 7.53 eV to 8 eV, the highest that is looked at, ε₁ is negative for one polarisation and positive for another. But to count as hyperbolic it has to be larger in size than ε₂ in both, and no such range is 0.05 eV wide. Within that stretch it comes nearest at 7.99 eV, where ε is −0.25 + 3.5i at 26° from a and 0.24 + 3.3i along b.", "The remaining notes are on the crystal's structure and ground state.", "Another structure of this formula, one from Alexandria in space group I4_1/amd, lies 25 meV per atom below the crystal."]}, "run_times": {"this_property": ["r²SCAN single point with independent-particle optics (6 atoms, 648 k-points, 324-point k-mesh for the optics, 96 bands, k·p interpolation between the k-points): 1.9 min on 4 vCPUs (AMD EPYC)."]}}